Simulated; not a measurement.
{"formula": "Nb8Ru", "space_group": "I4/mmm", "property": "surface energy and work function", "of": {"face": "(1 0 0)", "termination": "3 Nb, with Nb2Ru at 1.61 Å beneath it as cut"}, "method": {"name": "r²SCAN on a slab", "program": "dft", "known_error": "In our r²SCAN tests, work functions were 0.2 eV too low on average and up to 0.7 (37 faces of 16 crystals), and five elements' mean surface energies within 21% of measurement; compounds' are untested."}, "notes": ["The surface stress is rough: in our test on one face of a metal, it went from 0.8 to 1.9 N/m with the mesh and the thickness.", "The cut breaks 49.9 Nb–Nb (2.81 to 3.30 Å) and 6.2 Nb–Ru (3.24 Å) bonds per nm², for the two new faces together.", "The slab is bare and stoichiometric. A learned potential (PET-OMat) chose its cut and starting positions, from which r²SCAN relaxed it. A reconstruction may have been missed, and no other thickness was tried."], "values": {"surface_energy_J_per_m2": 2.78, "work_function_eV": 3.69, "tensile_surface_stress_averaged_over_directions_N_per_m": 2.3, "outer_atoms_move_out_from_slab_middle_A": {"Nb": {"least": -0.18, "greatest": -0.06}}}, "structure": {"cell": {"a": 9.788, "c": 3.273}, "sites": [["Nb", "8h", 0.3374, 0.3374, 0], ["Nb", "8i", 0.3309, 0, 0], ["Ru", "2a", 0, 0, 0]], "relaxed_in": "r²SCAN", "starting_structure": "a calculated one from the Open Quantum Materials Database", "slab": {"atoms": 27, "thickness_A": 14.7, "surface_cell": {"a": 3.27, "b": 9.79, "gamma": 90.0}}}, "ground_state": {"method": "r²SCAN", "program": "dft", "energy_above_hull_meV_per_atom": 0, "magnetic_order": "none"}, "run_times": {"this_property": ["The learned potential PET-OMat, first guess at the structure, which DFT may not use (9 atoms): 8 s on 4 vCPUs (AMD EPYC).", "The learned potential PET-OMat, screening and relaxations of candidate slabs, 3 runs (at most 112 atoms): from 36 s (1 face) to 2.2 min (11 faces) on 16 vCPUs (AMD EPYC), summing to 3.5 min.", "r²SCAN relaxation in a fixed cell, 4 runs (cell with vacuum): from 58 s (27 atoms, 48 k-points, 7 steps) to 2.7 min (72 atoms, 16 k-points, 7 steps) on 16 vCPUs (Intel Xeon), summing to 6.0 min.", "r²SCAN single point, 6 runs: from 20 s (27 atoms, 102 k-points, cell with vacuum) to 2.3 min (72 atoms, 36 k-points, cell with vacuum) on 16 vCPUs, summing to 6.2 min.", "r²SCAN single point, 2 runs (9 atoms): 91 s (1,344 k-points) and 3.5 min (1,360 k-points) on 4 vCPUs (Intel Xeon).", "Together these used 4.5 vCPU-hours.", "These runs were for 4 cuts of its faces together."]}}